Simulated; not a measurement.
{"formula": "K2Mo(BO3)2", "space_group": "P-1", "property": "refractive index and optical absorption", "method": {"name": "r²SCAN+U by independent particles, moved to HSE06's gap, without excitons, local fields, phonons or spin–orbit coupling", "program": "dft", "known_error": "We have no test on magnets, and in our tests on 54 other crystals with direct gaps over 1.2 eV, it missed the refractive index measured below the gap by 3% on average."}, "notes": ["In a magnet one shift for all transitions is crude, and those within an ion's own shell, which colour many such crystals, are missing.", "The onsets share the error of HSE06's gap. In our one test on a magnet of a 4d or 5d metal HSE06's gap was about 2 eV wider than the measured one, and in 44 magnetic insulators of 3d metals it missed by 0.7 eV on average.", "The remaining notes are on the crystal's structure and ground state.", "The crystal's structure is within 0.1 Å of space group C2/m.", "The gap in r²SCAN+U may be too narrow, but a U on Mo or W can also open a gap in a crystal that is really a metal.", "r²SCAN+U can choose the wrong magnetic order, or give one to a crystal that really has none.", "With a U, an order of the d orbitals can distort a crystal far more than it really does."], "caution": "Some of these results are doubtful; see the notes after them.", "values": {"refractive_index_at_long_wavelengths": 1.87, "electronic_permittivity": 3.51, "refractive_index_at_589_nm": 1.9, "refractive_index_at_589_nm_by_polarisation": {"at 26° from c": 1.76, "at 37° from b": 1.92, "at 23° from a": 2.02}, "birefringence_at_long_wavelengths": 0.218, "birefringence_at_589_nm": 0.256, "abbe_number": null, "onset_of_direct_absorption_at_1_per_μm_eV": 1.92, "onset_above_band_gap_eV": 0.19, "onset_of_direct_absorption_at_10_per_μm_eV": 3.6, "direct_absorption_at_589_nm_per_μm": 3.2, "efficiency_of_an_ideal_solar_cell_0.5_μm_thick_by_direct_absorption_percent": 13.2}, "structure": {"cell": {"a": 5.183, "b": 5.229, "c": 6.447, "alpha": 67.21, "beta": 66.63, "gamma": 60.54}, "sites": [["K", "2i", 0.2098, 0.205, 0.3734], ["Mo", "1a", 0, 0, 0], ["B", "2i", 0.3977, 0.4103, 0.7984], ["O", "2i", 0.2443, 0.2527, 0.8045], ["O", "2i", 0.2587, 0.717, 0.7701], ["O", "2i", 0.2963, 0.7445, 0.2022]], "relaxed_in": "r²SCAN+U (U = 2.7 eV on Mo)", "starting_structure": "a calculated one from the Alexandria database"}, "ground_state": {"method": "r²SCAN+U", "program": "dft", "energy_above_hull_meV_per_atom": 22, "magnetic_order": "antiferromagnetic"}, "notes_on_the_results": {"notes": ["Every transition is moved up by 0.39 eV, which makes the least direct gap 1.88 eV, as in HSE06. The band gap in HSE06 is 1.73 eV, and without phonons nothing is absorbed between the two.", "The transition across r²SCAN+U's least direct gap is forbidden or nearly so: its Kane energy 2|p|²/m is under 0.01 eV. No transition at that point up to 3.0 eV higher has a mean Kane energy of 1 eV.", "Some polarisation reaches 1 per μm at 1.90 eV, but from 2.33 to 2.67 eV none does, and only at 3.83 eV do they all. The first polarisation lies at 5° from b and the last at 38° from c, 51° apart. In between, the strongest absorption falls back to 0.00 per μm, at 2.39 eV.", "Up to 9 eV, the mean ε₂, smoothed by 0.1 eV, has 5 peaks, of which the lowest in energy and the most prominent are 0.50 at 2.1 eV, 1.7 at 3.8 eV, 1.6 at 4.6 eV and 2.3 at 7.1 eV.", "Light of 589 nm lies above the direct gap, so the index there is the real part of a complex one, which we haven't tested and which can change fast with the wavelength. The mean index doesn't rise from 656 nm to 486, where it is 2.02 and 1.94, so it has no Abbe number.", "Sunlight (AM1.5G) offers 21.5 mA/cm² above the band gap of 1.73 eV, of which a film 500 nm thick on a mirror, with no reflection at its front, absorbs 10.2 by direct transitions. With only the radiative loss of a perfect absorber with that gap, a film's efficiency would be 13.2%.", "A weaker band lies below the main absorption, and the onset at 1 per μm may be either's.", "HSE06 can hold up moments and open a false gap in a compound of a 4d or 5d metal that is really a metal, as many ruthenates and molybdates are.", "The remaining notes are on the crystal's structure and ground state.", "The crystal's relaxation began in space group C2/m with 11 atoms in the primitive cell, and didn't keep that symmetry."]}, "run_times": {"this_property": ["HSE06 single point with band energies, 2 runs (22 atoms, 36 k-points, bands at 6 k-points, spin-polarised): 59 to 63 s each on 16 vCPUs (Intel Xeon).", "PBEsol+U single point, 2 runs (22 atoms, 12 k-points, spin-polarised): 12 to 13 s each on 4 vCPUs (Intel Xeon).", "PBEsol+U search for the lowest filling of the orbitals (22 atoms, 12 k-points, spin-polarised, light settings): 80 s on 4 vCPUs (Intel Xeon).", "r²SCAN+U single point with independent-particle optics (22 atoms, 150 k-points, 145 bands, k·p interpolation between the k-points, spin-polarised): 2.4 min on 16 vCPUs (Intel Xeon).", "r²SCAN+U single point with independent-particle optics (22 atoms, 150 k-points, 1 k-point for the optics, 38 empty bands, spin-polarised): 44 s on 16 vCPUs (Intel Xeon).", "Together these used 89 vCPU-minutes."]}}